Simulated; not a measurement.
{"formula": "Hg2GaCl", "space_group": "P2_1/m", "property": "band gap", "method": {"name": "HSE06, without phonons or spin–orbit coupling, but for the values that name the coupling", "program": "dft", "known_error": "In our tests HSE06 closed several narrow gaps, of up to 0.3 eV, and an optical one of 0.75 eV. A zero can also be false where the real crystal has a lower symmetry."}, "notes": ["The calculation keeps the crystal's symmetry, so it could miss a gap that needs orbitals or charges to order, or atoms to pair."], "caution": "The crystal's structure or ground state is in some doubt; see the notes after the results.", "values": {"band_gap_eV": 0.0, "band_gap_with_spin_orbit_eV": 0.0}, "structure": {"cell": {"a": 4.477, "b": 4.009, "c": 11.261, "beta": 95.77}, "sites": [["Hg", "2e", 0.1282, 0.25, 0.1338], ["Hg", "2e", 0.3694, 0.25, 0.8769], ["Ga", "2e", 0.7264, 0.25, 0.6412], ["Cl", "2e", 0.7167, 0.25, 0.4104]], "relaxed_in": "r²SCAN+rVV10", "starting_structure": "a calculated one from the Alexandria database"}, "ground_state": {"method": "r²SCAN+rVV10", "program": "dft", "energy_above_hull_meV_per_atom": 111, "band_gap_eV": 0.0, "band_gap_with_spin_orbit_eV": 0.0, "magnetic_order": "none"}, "notes_on_the_results": {"notes": ["When HSE06 is made self-consistent with spin–orbit coupling, there is still no gap.", "The remaining notes are on the crystal's structure and ground state.", "The crystal's relaxation moved far from the starting structure."]}, "run_times": {"this_property": ["HSE06 single point with band energies (8 atoms, 80 k-points, bands at 7 k-points): 36 s on 16 vCPUs (Intel Xeon).", "r²SCAN+SOC single point with band energies (8 atoms, 140 k-points, with a search for the band edges over many further k-points): 28 s on 16 vCPUs (Intel Xeon).", "HSE06+SOC single point with band energies (8 atoms, 80 k-points, bands at 5 k-points): 3.9 min on 32 vCPUs (Intel Xeon).", "r²SCAN single point (8 atoms, 50 k-points): 12 s on 4 vCPUs (Intel Xeon).", "r²SCAN single point (8 atoms, 432 k-points): 10 s on 16 vCPUs (Intel Xeon).", "r²SCAN single point with band energies (8 atoms, 240 k-points, bands at 324 k-points): 9 s on 16 vCPUs (AMD EPYC).", "Together these used 2.4 vCPU-hours."]}}